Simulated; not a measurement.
{"formula": "CoC4O4·4H2O", "space_group": "C2/c", "property": "Bader charges", "method": {"name": "r²SCAN+U+rVV10 (U = 2.3 eV on Co), with Bader's analysis of the density", "program": "our DFT code", "known_error": "In our tests on over 100 crystals, our DFT code's and VASP's mean charges of an element differed by 0.01 e in the median, and by about 0.3 e at most, in perchlorates, where our DFT code's match a calculation with all the electrons."}, "notes": ["A Bader charge is not an oxidation state: in a salt it's usually smaller, and in an alloy it also counts how the atoms share the space.", "Our own script averages the atoms' charges, and gives any maximum of the density on a bond between two like atoms of a non-metal or metalloid to those atoms.", "The remaining notes are on the crystal's structure and ground state.", "In our tests on oxides, the gap in r²SCAN with a U missed measured ones by 0.5 eV on average, and was about as often too wide as too narrow.", "r²SCAN+U+rVV10 can choose the wrong magnetic order, or give one to a crystal that really has none."], "caution": "The crystal's structure or ground state is in some doubt; see the notes after the results.", "values": {"mean_charges_e": {"Co": 1.5, "H": 0.63, "C": 0.87, "O": -1.26}, "mean_basin_volumes_Å3": {"Co": 9.2, "H": 1.9, "C": 7.2, "O": 16.6}}, "structure": {"cell": {"a": 8.705, "b": 13.461, "c": 6.577, "beta": 99.26}, "sites": [["Co", "4c", 0.25, 0.25, 0], ["H", "8f", 0.1012, 0.2498, 0.6089], ["H", "8f", 0.1374, 0.125, 0.2468], ["H", "8f", 0.1497, 0.0653, 0.0495], ["H", "8f", 0.2027, 0.1517, 0.6238], ["C", "8f", 0.0252, 0.425, 0.9968], ["C", "8f", 0.1168, 0.483, 0.5028], ["O", "8f", 0.0501, 0.3336, 0.9931], ["O", "8f", 0.1205, 0.1312, 0.0979], ["O", "8f", 0.1858, 0.2139, 0.6938], ["O", "8f", 0.2568, 0.4607, 0.5048]], "relaxed_in": "r²SCAN+U+rVV10 (U = 2.3 eV on Co)", "starting_structure": "a measured one from the Crystallography Open Database"}, "ground_state": {"method": "r²SCAN+U+rVV10", "program": "our DFT code", "energy_above_hull_meV_per_atom": 148, "magnetic_order": "antiferromagnetic", "kind_of_order_is_decided_in_this_method": false}, "notes_on_the_results": {"notes": ["The basins leave out 2% of the cell, where the density is under 0.001 electrons per bohr³.", "The remaining notes are on the crystal's structure and ground state.", "The magnetic order is undecided, since the lowest states are too close to rank with confidence.", "The gap depends on the order: in r²SCAN+U+rVV10 and on the same k-points, another state, with a net moment of 3.0 μB per formula unit, has a gap that is 0.09 eV narrower."]}, "run_times": {"this_property": ["Our DFT code, r²SCAN+U+rVV10 single point with Bader charges (42 atoms, 120 k-points, spin-polarised): 92 s on 16 vCPUs (AMD EPYC)."]}}